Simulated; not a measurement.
{"formula": "C16H12O5Zn", "space_group": "P2/c", "property": "relaxed structure and formation energy", "method": {"name": "r²SCAN+rVV10", "program": "dft", "known_error": "On molecular and organic crystals with hydrogen in our tests, none with a Hubbard U, it put 14 formation energies 0.1 eV per atom below their measured enthalpies, and made volumes 5% too small, on average. Its competing phases and elements may have used one too. Put on one zero, their energies agreed within 0.13 meV per atom in nine of ten, but about one magnetic run in fifty ended in another state."}, "notes": ["The hull is built from a list of measured and predicted phases of these elements, in the same method. Most of those were relaxed by a learned potential and then loosely by DFT, which in a few left the potential's cell as it was.", "The formation energy leaves out zero-point energy, which matters with so much hydrogen.", "An organic compound can lie far above the hull and still keep, since its bonds change only over high barriers.", "The groups are judged by their atoms' distances, and leave out bonds to metals.", "A label such as H1 counts that element's sites, in the structure's order.", "The formation energy is relative to hcp Zn, H₂ molecules, graphite and O₂ molecules.", "Our list of phases has no other structure of this formula, so none was compared.", "The gap in r²SCAN+rVV10 is typically 20 to 30% too narrow, by our tests."], "structure": {"cell": {"a": 14.733, "b": 6.33, "c": 7.013, "beta": 92.39}, "sites": [["Zn", "2e", 0, 0.1902, 0.25], ["H", "4g", 0.0268, 0.4035, 0.6565], ["H", "4g", 0.1728, 0.4626, 0.4507], ["H", "4g", 0.2834, 0.1146, 0.179], ["H", "4g", 0.3264, 0.3963, 0.9164], ["H", "4g", 0.4389, 0.0238, 0.6421], ["H", "4g", 0.4604, 0.2835, 0.9467], ["C", "4g", 0.1253, 0.083, 0.5916], ["C", "4g", 0.2184, 0.1659, 0.569], ["C", "4g", 0.2315, 0.3682, 0.4943], ["C", "4g", 0.2938, 0.0421, 0.6217], ["C", "4g", 0.3181, 0.4467, 0.4751], ["C", "4g", 0.3804, 0.1204, 0.6005], ["C", "4g", 0.3948, 0.3248, 0.5295], ["C", "4g", 0.4874, 0.4006, 0.5202], ["O", "2e", 0, 0.5012, 0.25], ["O", "4g", 0.0572, 0.1936, 0.538], ["O", "4g", 0.1181, 0.0972, 0.1678]], "relaxed_in": "r²SCAN+rVV10", "before_relaxation": {"source": "a measured one from the Crystallography Open Database", "space_group": "P2/c", "cell": {"a": 14.799, "b": 6.274, "c": 7.367, "beta": 93.13}, "sites": [["Zn", "2e", 0, 0.1851, 0.25], ["H", "4g", 0.016, 0.423, 0.663], ["H", "4g", 0.182, 0.4561, 0.4519], ["H", "4g", 0.2831, 0.0835, 0.1744], ["H", "4g", 0.3268, 0.4176, 0.9222], ["H", "4g", 0.4275, 0.0398, 0.6394], ["H", "4g", 0.4673, 0.3028, 0.9559], ["C", "4g", 0.1233, 0.0951, 0.5917], ["C", "4g", 0.2175, 0.174, 0.5684], ["C", "4g", 0.2313, 0.3734, 0.4912], ["C", "4g", 0.2917, 0.0502, 0.6236], ["C", "4g", 0.3183, 0.4486, 0.473], ["C", "4g", 0.3783, 0.125, 0.6034], ["C", "4g", 0.3935, 0.3266, 0.5297], ["C", "4g", 0.4871, 0.4024, 0.5199], ["O", "2e", 0, 0.4995, 0.25], ["O", "4g", 0.0567, 0.2026, 0.5296], ["O", "4g", 0.1159, 0.0769, 0.1781]]}}, "values": {"formation_energy_eV_per_atom": -0.353, "energy_above_hull_meV_per_atom": 159, "cohesive_energy_eV_per_atom": 5.27, "band_gap_eV": 2.06, "gap_is_direct": false, "least_direct_gap_eV": 2.14, "density_g_per_cm3": 1.78, "volume_Å3_per_atom": 9.61, "magnetic_order": "none", "covalent_groups_of_non_metals_per_formula_unit": {"H2O": 1, "C16H10O4": 1}, "dimensions_of_bonding": 3, "is_polar": false, "nearest_neighbours_Å": {"H–O": 0.99, "H–C": 1.08, "C–O": 1.27, "C–C": 1.35, "Zn–O": 1.95}, "neighbours": {"Zn": "5 O (2 at 1.95, 1 at 1.97 and 2 at 2.16 Å)", "H1": "1 O at 0.99 Å, facing 1 O at 1.64 Å (O–H···O 164°)", "H2, H3, H4, H5 and H6": "1 C at 1.08 to 1.09 Å", "C1": "2 O at 1.27 Å (123° apart) and 1 C at 1.48 Å", "C2 and C7": "3 C at 1.40 to 1.48 Å", "C3, C4, C5, C6 and C8": "1 H at 1.08 to 1.09 Å and 2 C at 1.35 to 1.45 Å (C–C–C 120 to 126°)", "O1": "2 H at 0.99 Å (104° apart) and 1 Zn at 1.97 Å", "O2 and O3": "1 C at 1.27 Å and 1 Zn at 1.95 to 2.16 Å (C–O–Zn 119 to 123°)"}, "lowest_mixture_of_other_formulas": [{"formula": "C", "share_of_atoms": 0.441}, {"formula": "H2O", "space_group": "R-3", "share_of_atoms": 0.353, "formation_energy_eV_per_atom": -1.067, "structure_is_from": "the Materials Project"}, {"formula": "CH4", "space_group": "I-43m", "share_of_atoms": 0.147, "formation_energy_eV_per_atom": -0.258, "structure_is_from": "the Materials Project"}, {"formula": "ZnO", "space_group": "P6_3mc", "share_of_atoms": 0.059, "formation_energy_eV_per_atom": -1.665, "structure_is_from": "the Materials Project"}], "energy_above_that_mixture_meV_per_atom": 159}, "measured": ["Measured at 295 K: a = 14.799 Å, b = 6.274 Å, c = 7.367 Å and β = 93.13° (Wang et al., Crystal Growth & Design, 2008; COD 4503257). The relaxed volume is 4.3% smaller. In the measured cell, the relaxed fractional coordinates put every atom but H within 0.16 Å of its measured place, and every H within 0.21 Å. A measured place of H is often rough, above all where it was found with X-rays, which hardly see H and put it too near the atom that it is bonded to."], "notes_on_the_results": {"notes": ["DFT reaches this structure both by itself and after a learned potential has taken the relaxation's first steps. No distortion of lower symmetry was looked for, except any that an order of spins or orbitals brings, so the crystal may be unstable against one.", "No moments survive from a start with parallel spins.", "The band gap is indirect, from the zone-boundary point k = (0.5, 0, 0) to the zone-boundary point k = (0.5, 0.5, 0). The least direct gap lies at the zone-boundary point k = (0.5, 0.5, 0). Here k is in the reciprocal axes of the conventional cell."]}, "run_times": {"relaxation_and_ground_state": ["The learned potential PET-MAD, first guess at the structure, which DFT may not use (68 atoms): 41 s on 4 vCPUs (AMD EPYC).", "r²SCAN+rVV10 single point, 3 runs (68 atoms): from 17 s (18 k-points, spin-polarised) to 23 s (60 k-points) on 16 vCPUs (AMD EPYC), summing to 58 s.", "r²SCAN+rVV10 relaxation, 3 runs (68 atoms): from 16 s (18 k-points, 2 steps) to 30 s (18 k-points, 11 steps) on 16 vCPUs (AMD EPYC), summing to 63 s.", "r²SCAN+rVV10 single point with band energies, 2 runs (68 atoms, 18 k-points): 15 s (bands at 29 k-points) and 25 s (bands at 58 k-points) on 16 vCPUs (AMD EPYC).", "Together these used 46 vCPU-minutes."]}}